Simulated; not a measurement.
{"formula": "Cr(PO4)F", "space_group": "P-1", "property": "Bader charges", "method": {"name": "r²SCAN+U (U = 1 eV on Cr), with Bader's analysis of the density", "program": "our DFT code", "known_error": "In our tests on over 100 crystals, our DFT code's and VASP's mean charges of an element differed by 0.01 e in the median, and by about 0.3 e at most, in perchlorates, where our DFT code's match a calculation with all the electrons."}, "notes": ["A Bader charge is not an oxidation state: in a salt it's usually smaller, and in an alloy it also counts how the atoms share the space.", "Our own script averages the atoms' charges, and gives any maximum of the density on a bond between two like atoms of a non-metal or metalloid to those atoms.", "The remaining notes are on the crystal's structure and ground state.", "r²SCAN+U can choose the wrong magnetic order, or give one to a crystal that really has none."], "values": {"mean_charges_e": {"Cr": 2.24, "P": 3.9, "O": -1.37, "F": -0.67}, "mean_basin_volumes_Å3": {"Cr": 6.7, "P": 2.7, "O": 14.7, "F": 12.7}}, "structure": {"cell": {"a": 5.057, "b": 5.091, "c": 7.16, "alpha": 107.14, "beta": 109.05, "gamma": 96.7}, "sites": [["Cr", "1a", 0, 0, 0], ["Cr", "1b", 0, 0, 0.5], ["P", "2i", 0.3268, 0.6465, 0.2621], ["O", "2i", 0.1266, 0.6833, 0.3853], ["O", "2i", 0.2592, 0.7961, 0.0993], ["O", "2i", 0.2949, 0.334, 0.1456], ["O", "2i", 0.3627, 0.2293, 0.5789], ["F", "2i", 0.1136, 0.9404, 0.7633]], "relaxed_in": "r²SCAN+U (U = 1 eV on Cr)", "starting_structure": "a calculated one from the Materials Project"}, "ground_state": {"method": "r²SCAN+U", "program": "our DFT code", "energy_above_hull_meV_per_atom": 45, "magnetic_order": "ferromagnetic"}, "notes_on_the_results": {"notes": ["The remaining notes are on the crystal's structure and ground state.", "The gap depends on the magnetic order: on the k-points of the final runs in r²SCAN+U, an order with opposed spins at +4.5 meV per Cr has a gap about 0.5 eV wider than the given order's.", "In our tests on oxides of tetravalent or pentavalent Cr, so narrow a gap in r²SCAN with a U was typically a quarter of HSE06's. So it may be several times too narrow, though the only one that we could set against measurement was too wide."]}, "run_times": {"this_property": ["Our DFT code, r²SCAN+U single point with Bader charges (14 atoms, 360 k-points, spin-polarised): 89 s on 16 vCPUs (AMD EPYC)."]}}